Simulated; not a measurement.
{"film": "amorphous InGaZnO₄", "defect": "one H in an oxygen vacancy", "method": "Plane-wave PAW DFT in VASP 6.6.1, with the potentials In_d, Ga_d_GW, Zn, O and H, at 450 eV, in a periodic amorphous cell of about 72 metal atoms, made self-consistent at the one k-point (¼, ¼, ¼). Each run begins with a rough one in PBEsol, which in a charged cell gives a BRMIX warning, as it starts from neutral atoms. Every run is a single point at a structure that r²SCAN relaxed in our DFT code, in a cell that a learned potential had quenched. A defect's structure is a minimum from a search about one site. It needn't be the lowest there, nor its charge the stable one. The cell has one defect for about 100 O, and a uniform background cancels any charge. Its O are matched to the perfect film's by the least movement, which also names any vacant site, and a distance from the defect is from the nearest of that site and its H. r²SCAN and LAK are meta-GGAs, and HSE06 is a screened hybrid. A shift is a core electron's binding energy, as XPS sees it, less its element's mean in the perfect cell. An initial-state shift has no hole, and is that of the depth of r²SCAN's 1s level, for the metals too. A shift with the hole comes from the cost in total energy of taking an electron from one atom's O 1s, In 3d, Ga 2p or Zn 2p shell and out of the cell, while the valence electrons relax, without spin, and the atoms and the other core electrons are held. That cost less the 1s level's depth is set against its mean over eight O, or two atoms of that metal, drawn at random from the perfect cell, and the difference is added to the initial-state shift. A defect's cell is aligned with the perfect one on the levels of the half of the atoms that lie furthest from the defect. The atoms described are any hydroxyl's O, the nearest metal to any H on metal and, where electrons are trapped, the nearby metal or pair of metals whose spheres gain most s electrons in r²SCAN. Beside an H, those must also match the metals that hold the electrons in our DFT code. If that leaves no O or no metal, the most changed one is added, which is that within 4 Å whose 1s level the defect moves most, up or down. In, Ga and Zn count as bonded to O within 2.65, 2.35 and 2.5 Å, and to H within 2.45, 2.2 and 2.25, and H to O within 1.3.", "film's_making": "The film is modelled by 8 cubic, periodic and stoichiometric cells of 168 atoms, with no surface and no hydrogen of their own. A learned potential cooled each from a melt, at 10 K/ps from 1,900 to 700 K, at no pressure. r²SCAN relaxed the cells to zero pressure, though a cube keeps a shear stress of about 1 GPa, and aged them: it put a vacancy (neutral, and +2) or a proton at each O, or a hydride beside each metal atom, relaxed, undid that and relaxed again, and kept any form that was over 0.04 eV lower with no O–O or metal–metal bond. A wider search can still find lower ones. A sputtered or ALD film isn't made so, and its structure may differ.", "known_errors": "An initial-state shift can have the wrong sign beside a defect: in our first 450 or so defects, r²SCAN's hole added 0.4 to 1.0 eV at a hydroxyl, and took 0.3 to 1.0 eV from a metal with trapped electrons, 0.2 ± 0.1 from a hydride's metal and 0.1 ± 0.2 from an O beside a vacancy. Beside a charged defect that was alone, with no free carriers, the shifts would be roughly 0.2 eV higher for each positive charge and lower for each negative one, which can be 100% of them, and that isn't added. The few drawn atoms leave the zero of the shifts with a hole unsure by about 0.04 eV, or 8% of a shift of 0.5 eV. In five defects' cells, a cutoff of 600 eV or four k-points moved r²SCAN's shifts by at most 0.01 eV, or 2% of their mean size. Between gases, such shifts were within about 5% of those of PySCF with all electrons, though each metal had only two or three gases. No larger cell was tried, and no second code has repeated a film.", "lab_check": "Against hydroxyls' measured O 1s shifts in eight crystalline hydroxides and oxyhydroxides, r²SCAN's were 14% (0.16 eV) off on average, mostly too small, which passes our bar of 25%. LAK's and HSE06's were 12% off. In amorphous InGaZnO₄, ZnGa₂O₄ and ZnAl₂O₄, seven separations of O 1s from a metal's line, less the same in that metal's own oxide, were 92% (0.23 eV) off in r²SCAN, which misses that bar, though the sources themselves scatter by 0.1 to 0.3 eV. The shifts of metal–metal bonds in GaSe and InSe had the right sign and were 33% too small, but are too few for a test. No shift at a vacancy or a hydride was checked.", "series": "XPS shifts: single H atoms in oxygen vacancies in amorphous InGaZnO₄", "cell": {"name": "cell 5, site 89", "atoms_with_no_defect": "In24 Ga24 Zn24 O96", "side_Å": 12.84, "film's_density_g/cm³": 5.84}, "charge": "−1", "hydrogen_is": "H on metal", "metals_about_the_vacant_site_in_the_perfect_film": "InZn3", "atoms_within_4_Å_of_the_defect_or_described_below,_by_their_numbers_in_this_cell,_xyz_in_Å": "the vacant site: 2.58 -0.66 0.57; H 167: 0.00 0.00 0.00; In 16: 3.15 -1.74 1.29; Zn 56: 0.95 -0.30 -1.22; Zn 54: -0.64 1.26 1.26; Zn 61: 1.52 -0.07 2.41; O 163: -0.41 -0.49 2.23; O 153: 2.64 -3.07 -0.34; O 137: -1.42 2.25 -0.44; In 19: -1.57 -1.87 1.22; O 88: -0.02 -2.13 -1.79; O 85: 2.25 1.42 -1.30; O 98: 1.19 1.83 1.91; O 102: -0.02 0.54 -2.86; Zn 66: 3.81 0.37 -1.96; O 155: 5.37 -1.49 1.34; O 93: -2.89 -0.02 0.97; O 135: 4.34 1.60 1.67; O 118: 2.45 -1.00 -2.57; In 4: 2.63 2.54 0.53; In 14: -1.94 1.25 -2.33; O 130: 4.97 -1.74 -1.51; Ga 37: 0.83 -3.32 -0.68; O 159: 2.70 -3.37 2.73; O 82: -0.16 -3.42 0.85; Zn 53: 5.92 0.50 0.86; Ga 42: 1.33 1.88 -2.95; O 77: 5.38 1.19 -1.10; Ga 30: 3.65 -2.42 -2.59; O 126: -2.93 -0.67 -2.33; O 121: -2.94 -2.41 -0.29; O 87: -1.98 2.32 2.30; O 97: 4.45 -0.98 3.95; Ga 25: -3.80 -0.59 -0.60; O 81: 1.41 -0.58 4.28; Zn 55: 0.32 -1.33 -3.67", "about_this_form": ["Its H is bonded as at charge +1, and metals nearby trap the two further electrons. Except in Ga-rich films with no In, such forms nearly always lie over their site's form at +1 in HSE06, even with the Fermi level at the conduction edge.", "The film doesn't go back once this defect is undone, so its changes include a lasting rearrangement."], "atoms": [{"line": "O 1s of atom 81", "is": "the most changed O within 4 Å", "neighbours_(and_how_many_O_each_metal_has)": "Zn at 1.89 Å (4 O), Zn at 1.94 Å (3 O), In at 2.05 Å (4 O), Zn at 2.33 Å (5 O)", "from_the_defect_Å": 3.89, "in_the_perfect_film": "Zn at 1.94 Å (4 O), Zn at 1.94 Å (4 O), In at 2.17 Å (5 O), Zn at 2.20 Å (4 O)", "moved_from_there_Å": 0.39, "initial-state_shift_in_r²SCAN_eV": -0.67, "of_which_the_change_from_the_perfect_film_eV": -0.78, "shift_with_the_hole_eV": {"r²SCAN": -0.79, "LAK": -0.86, "HSE06": -0.84}}, {"line": "Zn 2p of atom 56", "is": "the nearest metal to an H on metal", "neighbours": "O at 2.08, 2.13, 2.15 and 2.15 Å; H at 1.58 Å; nearest metal Zn at 2.73 Å", "from_the_defect_Å": 1.58, "in_the_perfect_film": "O at 1.99, 2.07, 2.12, 2.17 and 2.21 Å; nearest metal Zn at 2.75 Å", "moved_from_there_Å": 0.47, "initial-state_shift_in_r²SCAN_eV": 0.65, "of_which_the_change_from_the_perfect_film_eV": 0.37, "shift_with_the_hole_eV": {"r²SCAN": 0.14, "LAK": 0.15, "HSE06": 0.12}}, {"line": "In 3d of atom 16", "is": "a metal with a share of the trapped electrons", "neighbours": "O at 2.17, 2.22 and 2.23 Å; nearest metal Zn at 2.58 Å", "from_the_defect_Å": 1.42, "in_the_perfect_film": "O at 2.06, 2.06, 2.10, 2.15 and 2.34 Å; nearest metal Ga at 3.00 Å", "moved_from_there_Å": 0.78, "s_electrons_gained_in_r²SCAN": 0.23, "initial-state_shift_in_r²SCAN_eV": 0.19, "of_which_the_change_from_the_perfect_film_eV": 0.2, "shift_with_the_hole_eV": {"r²SCAN": -0.33, "LAK": -0.32, "HSE06": -0.35}}, {"line": "Zn 2p of atom 61", "is": "a metal with a share of the trapped electrons", "neighbours": "O at 1.94, 1.99 and 1.99 Å; nearest metal In at 2.58 Å", "from_the_defect_Å": 2.2, "in_the_perfect_film": "O at 1.94, 1.98, 1.99 and 2.07 Å; nearest metal Zn at 2.84 Å", "moved_from_there_Å": 0.27, "s_electrons_gained_in_r²SCAN": 0.06, "initial-state_shift_in_r²SCAN_eV": 0.2, "of_which_the_change_from_the_perfect_film_eV": 0.09, "shift_with_the_hole_eV": {"r²SCAN": -0.54, "LAK": -0.65, "HSE06": -0.58}}], "other_atoms_within_4_Å": {"columns": "the atom (and its neighbours), its distance from the defect in Å, its initial-state shift in r²SCAN, and the change in that from the perfect film, in eV", "rows": ["Zn 54 (4 O and 1 H, was 4 O) 1.90 -0.12 -0.16", "O 163 (InZn3) 2.32 -0.75 -0.67", "O 153 (In2Ga) 2.58 0.16 0.46", "O 137 (In3Zn) 2.70 0.15 -0.14", "In 19 (5 O) 2.73 -0.19 -0.11", "O 88 (InGaZn2) 2.78 0.04 -0.13", "O 85 (InGaZn2) 2.81 0.18 0.15", "O 98 (InZn3) 2.90 -0.05 -0.08", "O 102 (InGaZn2) 2.91 0.19 0.06", "Zn 66 (5 O) 3.00 0.47 0.41", "O 155 (InGa2Zn) 3.01 0.32 -0.15", "O 93 (In3Ga) 3.05 -0.22 -0.01", "O 135 (InGaZn) 3.07 -0.28 0.05", "O 118 (Ga2Zn3, was Ga2Zn2) 3.16 0.11 0.40", "In 4 (6 O) 3.20 -0.11 0.12", "In 14 (5 O) 3.27 0.30 -0.03", "O 130 (Ga2Zn2) 3.35 -0.13 -0.20", "Ga 37 (4 O) 3.42 -0.09 0.14", "O 159 (In2Zn2) 3.47 -0.19 -0.41", "O 82 (InGaZn) 3.53 0.03 0.02", "Zn 53 (5 O) 3.54 0.19 -0.07", "Ga 42 (4 O) 3.74 -0.02 0.18", "O 77 (GaZn3) 3.75 0.48 0.03", "Ga 30 (4 O, was 5 O) 3.77 0.53 0.13", "O 126 (In2GaZn) 3.80 0.22 0.01", "O 121 (In3Ga) 3.81 -0.05 -0.04", "O 87 (InGaZn) 3.81 -0.29 -0.35", "O 97 (GaZn2) 3.88 -0.51 -0.23", "Ga 25 (5 O) 3.89 -0.09 0.06", "Zn 55 (5 O) 3.92 -0.04 0.12"]}, "initial-state_shifts_in_r²SCAN_of_the_cell's_95_O": {"mean_change_from_the_perfect_film_of_the_20_within_4_Å_eV": -0.1, "greatest_eV": {"here": 0.76, "at_the_same_sites_in_the_perfect_film": 0.68}, "number_over_+0.8_eV": {"here": 0, "at_the_same_sites_in_the_perfect_film": 0}}, "rough_addition_to_the_shifts_beside_the_defect_if_it_were_alone,_with_no_background_or_free_carriers,_as_a_point_charge_in_the_film's_calculated_static_permittivity_eV": -0.2, "mean_seconds_for_one_hole_on_16_vCPUs,_with_the_last_two_starting_from_r²SCAN's_orbitals": {"the start in PBEsol": 265, "r²SCAN": 526, "LAK": 566, "HSE06": 2881}, "run_times": ["r²SCAN ground state, with core levels and field gradients, in VASP, 2 runs (168 atoms): 502 to 1,651 s each on 16 vCPUs (AMD EPYC, Intel Xeon).", "single points with a core hole in r²SCAN, then LAK, then HSE06, in VASP, 4 runs (168 atoms): 3,630 to 4,579 s each on 16 vCPUs (AMD EPYC, Intel Xeon).", "LAK ground state, with core levels and field gradients, in VASP (168 atoms): 1,166 s on 16 vCPUs (AMD EPYC).", "HSE06 ground state, with core levels and field gradients, in VASP (168 atoms): 3,542 s on 16 vCPUs (AMD EPYC)."]}